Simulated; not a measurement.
{"formula": "YCrO4", "space_group": "I4_1/amd", "property": "surface energy and work function", "of": {"face": "(1 0 1)", "termination": "O, with CrO at 1.70 Å and 2 O at 2.48 Å beneath it as cut"}, "method": {"name": "r²SCAN on a slab", "program": "dft", "known_error": "In our r²SCAN tests on four faces of Fe and Ni, work functions were 0.25 to 1.0 eV too low, and Fe's mean surface energy matched measurement; other magnets' are untested."}, "notes": ["The slab was started in the crystal's magnetic order, and no other was tried at the face.", "The surface stress is rough: in our test on one face of a metal, it went from 0.8 to 1.9 N/m with the mesh and the thickness.", "The moments are sizes, for each element's outermost atoms, however deep those lie. Each is within a sphere whose radius is about 0.4 of its atom's shortest bond, so a change in that bond at the face changes the value by that alone.", "The cut isn't flat, but goes round some atoms.", "The cut breaks 17.8 Y–O (2.30 to 2.43 Å) bonds per nm², for the two new faces together.", "The slab's atoms weren't shaken in DFT, so any distortion that orders the orbitals at the face may have been missed. In our tests with a U on six faces whose ions have a choice of orbitals, shaking lowered two surface energies, by 12 and 23%.", "The slab is bare and stoichiometric. A learned potential (PET-OMat) chose its cut and starting positions, from which r²SCAN relaxed it. A reconstruction may have been missed, and no other thickness was tried.", "The remaining notes are on the crystal's structure and ground state.", "Without a U, r²SCAN can turn an insulating oxide or halide with moments into a metal.", "r²SCAN can give a metal moments that are too large, or that the real one lacks, and can choose the wrong order."], "caution": "Some of these results are doubtful; see the notes after them.", "values": {"surface_energy_J_per_m2": 0.89, "work_function_eV": 5.54, "tensile_surface_stress_averaged_over_directions_N_per_m": 0.5, "outer_atoms_move_out_from_slab_middle_A": {"O": -0.06}, "moment_within_spheres_of_topmost_atoms_μB": {"Cr": 0.03}, "their_moment_within_spheres_in_the_crystal_μB": {"Cr": 0.8}}, "structure": {"origin_choice": 2, "cell": {"a": 7.115, "c": 6.242}, "sites": [["Y", "4a", 0, 0.75, 0.125], ["Cr", "4b", 0, 0.25, 0.375], ["O", "16h", 0, 0.0665, 0.2025]], "relaxed_in": "r²SCAN", "starting_structure": "a measured one from the Crystallography Open Database", "slab": {"atoms": 36, "thickness_A": 14.1, "surface_cell": {"a": 5.92, "b": 5.92, "gamma": 106.1}}}, "ground_state": {"method": "r²SCAN", "program": "dft", "energy_above_hull_meV_per_atom": 0, "magnetic_order": "ferromagnetic"}, "notes_on_the_results": {"notes": ["In r²SCAN+U (U = 1 eV on Cr) the crystal has a gap of 0.39 eV. Here it's relaxed and cut without the U, which our slabs keep only for closed shells, or for magnets with a clear gap. The slab's d or f electrons may still have settled in other orbitals than the crystal's, which isn't checked directly.", "Another cut of this face gives 1.02 J/m².", "The remaining notes are on the crystal's structure and ground state.", "The Cr ions lie on a symmetry axis and, by a rough count from the net moment, may have their d level partly filled. Uniform strains that split it led to no clearly lower state, but no run started from a Jahn–Teller distortion that alternates from ion to ion. So r²SCAN could have missed a gap that needs such a distortion, or an order of the orbitals or charges."]}, "run_times": {"this_property": ["The learned potential PET-OMat, first guess at the structure, which DFT may not use (12 atoms): 8 s on 4 vCPUs (Intel Xeon).", "The learned potential PET-OMat, screening and relaxations of candidate slabs, 3 runs (at most 96 atoms): from 62 s (1 face) to 6.0 min (13 faces) on 16 vCPUs, summing to 8.3 min.", "r²SCAN relaxation in a fixed cell, 4 runs (36 atoms, spin-polarised, cell with vacuum): from 80 s (49 k-points, 5 steps) to 3.2 min (49 k-points, 11 steps) on 16 vCPUs (AMD EPYC), summing to 8.4 min.", "r²SCAN single point, 7 runs (spin-polarised): from 37 s (12 atoms, 1,300 k-points) to 2.1 min (36 atoms, 100 k-points, cell with vacuum) on 16 vCPUs (AMD EPYC), summing to 9.0 min.", "Together these used 6.9 vCPU-hours.", "These runs were for 4 cuts of its faces together."]}}